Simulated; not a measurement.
{"formula": "La4SiTe2S", "space_group": "P2/m", "property": "optical response and colour of a metal", "method": {"name": "r²SCAN+rVV10", "program": "dft", "known_error": "In our tests on 21 metals, its reflectance near 633 nm missed the measured one by 4 percentage points in the median, but by 19 to 28 in copper, TiN and AuAl₂, and in an earlier test by 38 in VN."}, "notes": ["The spectrum is that of independent particles, without local fields or spin–orbit coupling. The free electrons' damping isn't calculated, but taken as 0.1 eV. The transitions between bands are smeared by 0.1 eV, and their lifetimes, which would smooth peaks and dips, are left out.", "A reflectance is a flat surface's at normal incidence, and the colour is that of its mirror reflection in daylight. They and ε are means over polarisations. The film is free-standing and has that mean ε, and the sunlight is AM1.5G. The sphere is far smaller than the wavelength, and a value for a range is a mean over photon energy. The dip is the lowest clear local minimum from 390 to 750 nm, and its place is only rough.", "r²SCAN+rVV10 misplaces the f levels of La, so the transitions from or to them are unreliable.", "The lowest plasmon is taken as the first energy at which ε₁ rises through zero with an ε₂ under 2, or under 5 if that zero is sharp. The strongest peak of energy loss can lie far higher. Over 8 eV ε₁ often grazes zero, so the plasmon can be many eV wide, and another zero could have counted. Its energy hasn't been tested against measurement."], "values": {"unscreened_plasma_energy_of_free_electrons_eV": 3.16, "least_unscreened_plasma_energy_over_polarisations_eV": 2.54, "polarisation_of_plasmon_and_onset": "in the direction in which the crystal conducts best", "lowest_plasmon_eV": 13.44, "interband_onset_eV": null, "reflectance_percent": {"450 nm": 29, "550 nm": 26, "633 nm": 26, "650 nm": 26}, "permittivity_at_633_nm": {"ε1": 4.2, "ε2": 5.7}, "dip_in_reflectance": {"wavelength_nm": 580, "reflectance_percent": 25}, "interband_ε2": {"0.5 eV": 13, "0.75 eV": 11, "1 eV": 6.2, "1.25 eV": 5.1, "1.5 eV": 6.5, "2 eV": 5.5, "3 eV": 6.9, "5 eV": 8.3}, "colour_CIELAB": {"L*": 58, "a*": 1, "b*": -4, "C*": 4}, "sunlight_absorbed_by_an_opaque_piece_percent": 64, "daylight_through_a_10_nm_film_percent": 56, "width_of_hyperbolic_range_eV": 0.0, "absorption_of_a_small_sphere_in_water_um2_per_um3": {"400 to 700 nm": 14, "700 to 1350 nm": 14}, "mean_interband_ε2_from_800_to_2500_nm": 7.7}, "structure": {"cell": {"a": 7.552, "b": 4.392, "c": 7.848, "beta": 108.98}, "sites": [["La", "2m", 0.2579, 0, 0.7805], ["La", "2n", 0.2401, 0.5, 0.2218], ["Si", "1a", 0, 0, 0], ["Te", "1f", 0, 0.5, 0.5], ["Te", "1g", 0.5, 0, 0.5], ["S", "1e", 0.5, 0.5, 0]], "relaxed_in": "r²SCAN+rVV10", "starting_structure": "a calculated one from the Alexandria database"}, "ground_state": {"method": "r²SCAN+rVV10", "program": "dft", "energy_above_hull_meV_per_atom": 11, "magnetic_order": "none"}, "notes_on_the_results": {"notes": ["The free electrons' plasma energy is 3.16 eV (3.6 along a, 3.3 along b and 2.5 perpendicular to the ab plane). The plasmon is given for light polarised in the direction in which the crystal conducts best. That polarisation's ε₁ first rises through zero at 1.23 eV, but with an ε₂ of 3.5 that is too damped to count as a plasmon. With such a loss a zero counts only if its width is under a fifth of its energy, and this one's width is 0.28 eV, which depends on the assumed damping. The lowest zero that is sharp, or has little loss, is the plasmon at 13.44 eV.", "Up to 8 eV, the mean ε₂ of the transitions between bands has local peaks of 6.8 at 1.6 eV and 8.8 at 4.6 eV. For light polarised in the direction in which the crystal conducts best, the ε₂ of the transitions between bands is already over 1 at 0.3 eV, the lowest energy that is looked at, so no onset is given. A clear window, in which it stays under 1 just above the plasmon, is looked for only where the plasmon lies under 5 eV.", "At 633 nm, depending on the polarisation, the reflectance runs from 25 to 28%, a contrast of 3 points.", "Between 0.5 and 5 eV, a small sphere of it in water absorbs with its most prominent peak at 1.12 eV, where its cross-section for each volume is 22 μm² per μm³ and ε is −3.3 + 3.4i for the polarisation that absorbs most. By 5 eV that cross-section has risen further, to 39. The sphere's plasmon needs ε₁ near −3.5 and a small ε₂.", "From 5.80 eV to 6.55 eV, ε₁ is negative for one polarisation and positive for another, and that is the widest of several such stretches. But to count as hyperbolic it has to be larger in size than ε₂ in both, and no such range is 0.05 eV wide. Within that stretch it comes nearest at 6.36 eV, where ε is −0.66 + 6.6i nearly perpendicular to the bc plane and 0.73 + 7.3i at 7° from c."]}, "run_times": {"this_property": ["r²SCAN+rVV10 single point with independent-particle optics (8 atoms, 250 k-points, 159 bands, k·p interpolation between the k-points): 46 s on 16 vCPUs (AMD EPYC)."]}}